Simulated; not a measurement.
{"formula": "Ca3Ag2", "space_group": "P4/mbm", "property": "optical response and colour of a metal", "method": {"name": "r²SCAN", "program": "dft", "known_error": "In our tests on 21 metals, its reflectance near 633 nm missed the measured one by 4 percentage points in the median, but by 19 to 28 in copper, TiN and AuAl₂, and in an earlier test by 38 in VN."}, "notes": ["The spectrum is that of independent particles, without local fields or spin–orbit coupling. The free electrons' damping isn't calculated, but taken as 0.1 eV. The transitions between bands are smeared by 0.1 eV, and their lifetimes, which would smooth peaks and dips, are left out.", "A reflectance is a flat surface's at normal incidence, and the colour is that of its mirror reflection in daylight. They and ε are means over polarisations. The film is free-standing and has that mean ε, and the sunlight is AM1.5G. The sphere is far smaller than the wavelength, and a value for a range is a mean over photon energy.", "r²SCAN puts the filled d bands of Ag too high, so any transitions from them begin too low, in a true metal by some tenths of an eV.", "The lowest plasmon is taken as the first energy at which ε₁ rises through zero with an ε₂ under 2, or under 5 if that zero is sharp. The strongest peak of energy loss can lie far higher."], "structure": {"cell": {"a": 8.144, "c": 4.342}, "sites": [["Ca", "2a", 0, 0, 0], ["Ca", "4h", 0.1645, 0.6645, 0.5], ["Ag", "4g", 0.3742, 0.8742, 0]], "relaxed_in": "r²SCAN", "starting_structure": "a calculated one from the Open Quantum Materials Database"}, "values": {"unscreened_plasma_energy_of_free_electrons_eV": 3.95, "least_unscreened_plasma_energy_over_polarisations_eV": 3.8, "polarisation_of_plasmon_and_onset": "along c", "lowest_plasmon_eV": 4.02, "interband_onset_eV": null, "width_of_clear_window_above_plasmon_eV": 0.0, "reflectance_percent": {"450 nm": 67, "550 nm": 72, "633 nm": 76, "650 nm": 77}, "permittivity_at_633_nm": {"ε1": -11, "ε2": 6.4}, "interband_ε2": {"0.5 eV": 77, "0.75 eV": 52, "1 eV": 34, "1.25 eV": 21, "1.5 eV": 13, "2 eV": 5.9, "3 eV": 2.4, "5 eV": 2.7}, "plasmonic_quality_−ε1/ε2_at_633_nm": 1.7, "colour_CIELAB": {"L*": 88, "a*": 1, "b*": 4, "C*": 4}, "sunlight_absorbed_by_an_opaque_piece_percent": 25, "daylight_through_a_10_nm_film_percent": 51, "width_of_hyperbolic_range_eV": 0.0, "absorption_of_a_small_sphere_in_water_um2_per_um3": {"400 to 700 nm": 53, "700 to 1350 nm": 4.2}, "mean_interband_ε2_from_800_to_2500_nm": 36}, "ground_state": {"method": "r²SCAN", "program": "dft", "energy_above_hull_meV_per_atom": 2, "magnetic_order": "none"}, "notes_on_the_results": {"notes": ["The free electrons' plasma energy is 3.95 eV (3.8 across c and 4.2 along c). The plasmon is given for light polarised along c, where the crystal conducts best. With the transitions between bands, the lowest plasmon lies at 4.02 eV, where that polarisation's ε₁ rises through zero and ε₂, with the free electrons' part, is 1.7. By axis, the lowest plasmons are: 4.18 eV across c and 4.02 eV along c.", "Up to 8 eV, the mean ε₂ of the transitions between bands has a local peak of 4.2 at 6.0 eV. For light polarised along c, the ε₂ of the transitions between bands is already over 1 at 0.3 eV, the lowest energy that is looked at, so no onset is given. It is over 1 at the plasmon, so no clear window, in which it would stay under 1, opens there.", "At 633 nm, depending on the polarisation, it reflects 78% across c and 72% along c, a contrast of 6 points.", "Between 0.5 and 5 eV, a small sphere of it in water absorbs with its most prominent peak at 3.15 eV, where its cross-section for each volume is 140 μm² per μm³ and ε is −3.2 + 2.1i for the polarisation that absorbs most. The sphere's plasmon needs ε₁ near −3.5 and a small ε₂.", "From 5.97 eV to 6.15 eV, ε₁ is negative for one polarisation and positive for another, and that is the widest of several such stretches. But to count as hyperbolic it has to be larger in size than ε₂ in both, and no such range is 0.05 eV wide. Within that stretch it comes nearest at 6.07 eV, where ε is −0.43 + 3.9i across c and 0.48 + 4.5i along c."]}, "run_times": {"this_property": ["r²SCAN single point with independent-particle optics (10 atoms, 216 k-points, 179 bands, k·p interpolation between the k-points): 2.4 min on 4 vCPUs (AMD EPYC)."]}}